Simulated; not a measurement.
{"formula": "Sr3Al2", "space_group": "Cmmm", "property": "electric field gradients and quadrupole couplings", "method": {"name": "r²SCAN", "program": "dft", "known_error": "These runs use the DFT code's usual PAW data, as the ground state did."}, "notes": ["The gradients are for atoms at rest. Vzz is the tensor's principal value of largest size. A coupling is the size of eQVzz/h, for the isotope's tabulated quadrupole moment Q (Stone, IAEA, INDC(NDS)-0833, 2021). A site's number counts its element's sites in the structure's order.", "The gradients are those of the magnetic state, whose order, uneven filling of the orbitals or slight distortion can give a site a gradient or an asymmetry that the structure's symmetry forbids. Where it makes a site's atoms differ, the largest is given. An NQR line leaves out the hyperfine field of that order, which would split it."], "caution": "Some of these results are doubtful; see the notes after them.", "structure": {"cell": {"a": 4.568, "b": 16.883, "c": 4.984}, "sites": [["Sr", "2a", 0, 0, 0], ["Sr", "4j", 0, 0.3482, 0.5], ["Al", "4i", 0, 0.2094, 0]], "relaxed_in": "r²SCAN", "starting_structure": "a calculated one from the Alexandria database"}, "values": {"sites": {"Sr1": {"Vzz_1e21_V_per_m2": -5.21, "asymmetry": 0.45, "isotope": "87Sr", "quadrupole_coupling_size_MHz": 38.4, "highest_NQR_line_MHz": 6.3}, "Sr2": {"Vzz_1e21_V_per_m2": 2.96, "asymmetry": 0.26, "isotope": "87Sr", "quadrupole_coupling_size_MHz": 21.9, "highest_NQR_line_MHz": 3.62}, "Al": {"Vzz_1e21_V_per_m2": -1.46, "asymmetry": 0.64, "Vzz_axis": "along a", "isotope": "27Al", "quadrupole_coupling_size_MHz": 5.18, "highest_NQR_line_MHz": 1.45}}}, "ground_state": {"method": "r²SCAN", "program": "dft", "energy_above_hull_meV_per_atom": null, "magnetic_order": "ferromagnetic", "kind_of_order_is_decided_in_this_method": false}, "notes_on_the_results": {"notes": ["At Sr1 and Sr2, a coarser mesh of k-points may change the gradient by up to a quarter, or by 0.04 × 10²¹ V/m² where it is small.", "The remaining notes are on the crystal's structure and ground state.", "Learned potentials relaxed some other structures of this formula and put them higher, and DFT didn't calculate them, so one may still be lower.", "The magnetic order is undecided, since a rougher run with opposed spins, which are slight within the atomic spheres, ended near or below parallel spins and wasn't followed up. DFT often gives a metal weak moments that the real one lacks, so this one's may not be real.", "We don't give the energy above the hull, which is in doubt."]}, "run_times": {"this_property": ["r²SCAN single point with electric field gradients (5 atoms, 2,240 k-points, spin-polarised): 5.7 min on 4 vCPUs (Intel Xeon).", "r²SCAN single point with electric field gradients on a coarser k-mesh as a check (5 atoms, 1,080 k-points, spin-polarised): 2.1 min on 4 vCPUs (Intel Xeon).", "Together these used 31 vCPU-minutes."]}}